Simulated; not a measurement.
{"formula": "VCo2Ni", "space_group": "P4/mmm", "property": "orbital make-up of the electronic states", "method": {"name": "r²SCAN, with Löwdin's projections of the states", "program": "our DFT code", "known_error": "In our tests on 61 crystals, our DFT code and VASP agreed within 0.05 eV on a centre and 1 point on a share nine times in ten, but another choice of orbitals often changes a share by 10 to 60% of itself, and typically moves a centre by 0.1 eV, or by 0.3 for an early metal's d and 0.7 for a metal's p."}, "notes": ["Our DFT code projects the states on free atoms' orbitals, made orthogonal by Löwdin's method, and our own script averages over energy, so counts and shares are approximate.", "A shell's centre is the mean energy of the middle 80% of its filled states, over all its element's atoms, and its marks are the means around their 10% and 90% points. Its count includes its share of the bonds, so a formally empty shell has one too.", "Energies are from the Fermi level, and states are counted down to −12 eV, or −17 for V 3d. A shell may have gaps between its marks, so its centre is a mean and needn't be a level. Weight in a distant band can pull a mark far out, and the centre too.", "Densities of states are of both spins, and are converged to about 5%, except beside narrow peaks and in dips. Those at the Fermi level are averaged over about 0.1 eV, so beside a steep edge they take in its tail.", "The rest of the states lies in shells that aren't named, such as most elements' outer s, or in no orbital, as between the atoms. Most metals' empty p shells aren't projected on, so their neighbours' counts and shares take in part of that weight.", "The remaining notes are on the crystal's structure and ground state.", "r²SCAN puts the magnetic metals Cr, Fe and Co too low in energy beside many of their compounds, so one that has been made can seem unstable, most of all where that element is among its competing phases.", "r²SCAN can give a metal moments that are too large, or that the real one lacks, and can choose the wrong order."], "caution": "The crystal's structure or ground state is in some doubt; see the notes after the results.", "structure": {"cell": {"a": 3.533, "c": 3.485}, "sites": [["V", "1a", 0, 0, 0], ["Co", "2e", 0, 0.5, 0.5], ["Ni", "1c", 0.5, 0.5, 0]], "relaxed_in": "r²SCAN", "starting_structure": "a calculated one from the Alexandria database"}, "values": {"filled_shells": {"V 3d": {"electrons_per_atom": 3.9, "centre_eV": -3.04, "lower_mark_eV": -5.1, "upper_mark_eV": -1.1}, "Co 3d": {"electrons_per_atom": 7.8, "centre_eV": -2.61, "lower_mark_eV": -4.5, "upper_mark_eV": -0.9}, "Ni 3d": {"electrons_per_atom": 8.8, "centre_eV": -2.68, "lower_mark_eV": -4.5, "upper_mark_eV": -1.2}}, "states_at_the_fermi_level_per_eV_per_atom": 0.37, "mean_states_per_eV_per_atom_in_ranges_from_the_fermi_level": {"−1.5 to 0 eV": 1.02, "−0.3 to 0 eV": 0.32, "0 to 0.3 eV": 0.62, "0 to 1.5 eV": 1.5}, "shares_at_the_fermi_level_percent": {"Co 3d": 56, "V 3d": 25, "Ni 3d": 12, "the rest": 7}, "states_at_the_fermi_level_per_eV_per_atom_of_its_element": {"V 3d": 0.38, "Co 3d": 0.42, "Ni 3d": 0.17}}, "ground_state": {"method": "r²SCAN", "program": "our DFT code", "energy_above_hull_meV_per_atom": 21, "magnetic_order": "ferrimagnetic"}, "notes_on_the_results": {"notes": ["Within 1.5 eV of the Fermi level the density of states, per eV and atom and averaged over about 0.1 eV, is highest (2.68) at +0.65 eV. It stays above half of that from +0.38 to +1.13 eV. Within 1.5 eV of the Fermi level it is lowest (0.31) at −0.20 eV.", "The remaining notes are on the crystal's structure and ground state.", "Another structure of this formula, one from the Materials Project in space group R-3m, lies 7 meV per atom below the crystal."]}, "run_times": {"this_property": ["Our DFT code, r²SCAN single point with density of states (4 atoms, 10×10×10 k-mesh, 19×19×19 k-mesh for the density of states, spin-polarised): 52 s on 4 vCPUs (AMD EPYC)."]}}